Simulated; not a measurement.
{"formula": "YNiAu", "space_group": "C2/m", "property": "Mössbauer parameters", "of": {"nucleus": "197Au"}, "method": {"name": "r²SCAN", "program": "dft", "known_error": "Those of linear gold(I) were 11 to 38% too small, and those of square-planar gold(III) up to 1.9 mm/s off, most of all where the measured one is near zero."}, "notes": ["Spin–orbit coupling is left out, which can move the gradients at and beside Au. In our tests it moved some heavy elements' by next to nothing, and Bi's in Bi₂Se₃ by over half.", "The line was fitted to shifts from −1.47 to +2.45 mm/s, so one outside that range may be further off."], "structure": {"cell": {"a": 9.89, "b": 4.034, "c": 6.91, "beta": 125.55}, "sites": [["Y", "4i", 0.0597, 0, 0.3068], ["Ni", "4i", 0.3658, 0, 0.3323], ["Au", "4i", 0.3204, 0, 0.9018]], "relaxed_in": "r²SCAN", "starting_structure": "a calculated one from the Alexandria database"}, "values": {"sites": {"Au": {"isomer_shift_mm_per_s": null, "quadrupole_splitting_mm_per_s": -1.05, "Vzz_1e21_V_per_m2": -9.6, "asymmetry": 0.42, "Vzz_axis": "at 52° to its shortest bond (to Ni)"}}}, "ground_state": {"method": "r²SCAN", "program": "dft", "energy_above_hull_meV_per_atom": 65, "magnetic_order": "none"}, "notes_on_the_results": {"notes": ["The parameters are for atoms at rest. Velocities are for the γ ray of 77.3 keV. The splitting has the sign of eQVzz, for the ground level's tabulated quadrupole moment Q of +547 mb (Stone, IAEA, INDC(NDS)-0833, 2021).", "At Au the isomer shift comes out as +4.93 mm/s.", "By Löwdin's projections in the DFT code, Au's d orbitals hold 9.64 electrons, and dxy + dx²−y² − (dxz + dyz)/2 − dz² is +0.01, with z along the axis of Vzz. These counts move charge from anions to cations, so they compare only between sites with like neighbours, and to about 0.03 electron. A positive imbalance makes Vzz more positive, but uneven p orbitals, which aren't counted, often outweigh it.", "The isomer shift is against a source in Pt, from the density at the nucleus by a straight line that is fitted to the measured shifts of 12 sites. It misses those by nearly a fifth of their range, so the shift isn't given as a value."]}, "run_times": {"this_property": ["r²SCAN single point with electric field gradients (6 atoms, 3,600 k-points): 68 s on 16 vCPUs (Intel Xeon).", "r²SCAN single point with electric field gradients on a coarser k-mesh as a check (6 atoms, 1,728 k-points): 2.0 min on 4 vCPUs (Intel Xeon).", "r²SCAN single point (6 atoms, 756 k-points): 37 s on 4 vCPUs (AMD EPYC).", "Together these used 28 vCPU-minutes."]}}